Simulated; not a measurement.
{"formula": "Na3Li2TlI6", "space_group": "C2/m", "property": "electric field gradients and quadrupole couplings", "method": {"name": "r²SCAN+rVV10", "program": "dft", "known_error": "In our tests on 74 crystals, 83 quadrupole couplings of various elements lay typically 10% from the measured ones, and within 25% four times in five, though small ones can be far off."}, "notes": ["The gradients are for atoms at rest. Vzz is the tensor's principal value of largest size. A coupling is the size of eQVzz/h, for the isotope's tabulated quadrupole moment Q (Stone, IAEA, INDC(NDS)-0833, 2021). A site's number counts its element's sites in the structure's order.", "Spin–orbit coupling is left out, which can move the gradients at and beside Tl and I. In our tests it moved some heavy elements' by next to nothing, and Bi's in Bi₂Se₃ by over half.", "We haven't compared a gradient at Tl with measurement, so the known error doesn't cover it.", "The remaining notes are on the crystal's structure and ground state.", "Without spin–orbit coupling, the gap in r²SCAN+rVV10 of a halide of Tl or Pb is typically about 10% too narrow.", "With spin–orbit coupling a gap in r²SCAN+rVV10 is usually too narrow, so it needn't be nearer the real one than the gap without."], "caution": "Some of these results are doubtful; see the notes after them.", "structure": {"cell": {"a": 19.617, "b": 4.486, "c": 9.155, "beta": 102.83}, "sites": [["Na", "2a", 0, 0, 0], ["Na", "4i", 0.3379, 0, 0.6673], ["Li", "4i", 0.3256, 0, 0.1553], ["Tl", "2c", 0, 0, 0.5], ["I", "4i", 0.1706, 0, 0.0745], ["I", "4i", 0.1751, 0, 0.6033], ["I", "4i", 0.506, 0, 0.7742]], "relaxed_in": "r²SCAN+rVV10", "starting_structure": "a calculated one from the Alexandria database"}, "values": {"sites": {"Na1": {"Vzz_1e21_V_per_m2": 0.52, "asymmetry": 0.25, "isotope": "23Na", "quadrupole_coupling_size_MHz": 1.31, "highest_NQR_line_MHz": 0.66}, "Na2": {"Vzz_1e21_V_per_m2": -0.31, "asymmetry": 0.43, "isotope": "23Na", "quadrupole_coupling_size_MHz": 0.791, "highest_NQR_line_MHz": 0.407}, "Li": {"Vzz_1e21_V_per_m2": 0.006, "asymmetry": 0.96, "isotope": "7Li", "quadrupole_coupling_size_MHz": 0.0057, "highest_NQR_line_MHz": 0.0032}, "Tl": {"Vzz_1e21_V_per_m2": -2.6, "asymmetry": 0.36}, "I1": {"Vzz_1e21_V_per_m2": 1.96, "asymmetry": 0.6, "Vzz_axis": "at 57° to its shortest bond (to Li)", "isotope": "127I", "quadrupole_coupling_size_MHz": 32.6, "highest_NQR_line_MHz": 9.2}, "I2": {"Vzz_1e21_V_per_m2": 2.49, "asymmetry": 0.6, "Vzz_axis": "at 55° to its shortest bond (to Na)", "isotope": "127I", "quadrupole_coupling_size_MHz": 41.4, "highest_NQR_line_MHz": 11.7}, "I3": {"Vzz_1e21_V_per_m2": 2.34, "asymmetry": 0.48, "Vzz_axis": "at 78° to its shortest bond (to Na)", "isotope": "127I", "quadrupole_coupling_size_MHz": 38.9, "highest_NQR_line_MHz": 11.2}}}, "ground_state": {"method": "r²SCAN+rVV10", "program": "dft", "energy_above_hull_meV_per_atom": 35, "magnetic_order": "none"}, "notes_on_the_results": {"notes": ["By Löwdin's projections, I1's p orbital along the axis of Vzz holds 1.89 electrons, and the two across it 1.90 each on average; I2's p orbital along the axis of Vzz holds 1.86 electrons, and the two across it 1.88 each on average; I3's p orbital along the axis of Vzz holds 1.87 electrons, and the two across it 1.83 each on average. These counts move charge from anions to cations, so they compare only between sites with like neighbours, and to about 0.03 electron. In our tests an imbalance of under 0.2 electron followed the gradient poorly.", "Where the asymmetry is near 1, Vzz's sign and axis say little."]}, "run_times": {"this_property": ["r²SCAN+rVV10 single point with electric field gradients (12 atoms, 108 k-points): 17 s on 16 vCPUs (Intel Xeon).", "r²SCAN+rVV10 single point (12 atoms, 108 k-points): 17 s on 16 vCPUs (Intel Xeon).", "Together these used 9.1 vCPU-minutes."]}}